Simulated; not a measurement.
{"property": "migration barrier, by several methods", "host": "BN", "host_structure": "hexagonal", "defect": "interstitial Br", "charge": 1, "unpaired_electrons": 0, "definition": "The highest point of the lowest path that was found on which the guest can travel without end in at least one direction, counted from the defect's lowest form (a form is a relaxed local minimum), at a fixed charge and spin. As for diffusion in equilibrium, the path needn't pass through that form, though a guest that starts there has to get out of it first. The guest may take a host atom's site while that atom stays beside it (within 3.3 Å for the lowest form, unless the path has a lower one, and about 4.7 Å on the way, or 0.3 Å more in the larger cell). It leaves out the energy to form the defect, and any trapping at others. That path is r²SCAN's, for travel within the (0 0 1) plane. A rough first look in r²SCAN tried the charges +1 and −1. This one was taken as the lowest of those over part of the gap. It needn't be the stable one at a given Fermi level.", "in_every_method": "The structures are r²SCAN's, in fixed supercells on the host's measured lattice (Wyckoff, Crystal Structures, volume 1, 1963), and the other methods' values are at those. A method shares the doubts of those that it builds on. There is no zero-point, thermal or spin–orbit term, and the two functionals have no added dispersion term. The values are for supercells with no spin polarisation, and a state with opposite moments on two parts of the defect can be lower. A charged cell has a uniform background, and no correction, which would nearly cancel in a barrier.", "check_against_measurements": "Only the two functionals were set against measurements of anything like this defect. The search can miss a lower form or path, which no later method would mend, and a measured barrier can include trapping or be along a harder direction.", "methods": [{"method": "r²SCAN", "program": "dft", "how": "Plane-wave PAW DFT, on the host's measured lattice (Wyckoff, Crystal Structures, volume 1, 1963), with the supercell fixed and all atoms free, but for one far atom in each layer, whose two coordinates along the layer were fixed to keep the layers in register. Forms were relaxed from many starts and joined by climbing-image elastic bands, in r²SCAN at 420 eV, in 128 sites with one mean-value k-point. The search then went on from its low forms and hops in 432 sites with the Γ point. In all it took 79 relaxations and 49 bands in r²SCAN. r²SCAN's barrier is from single points on the deciding structures, at 520 eV with one mean-value k-point. Those runs were made earlier, and aren't among the times below.", "known_error": "It missed 10 loosely measured barriers of interstitials, most in nitrides, by 0.43 eV on average (at worst 1.15 too low).", "barrier_eV": 0.18}, {"method": "HSE06", "program": "dft", "how": "r²SCAN's value, plus the change from r²SCAN to HSE06 in self-consistent single points, in 128 sites at 520 eV with one mean-value k-point.", "known_error": "With its own structures it did about as well as r²SCAN on those.", "barrier_eV": 0.19}, {"method": "RPA+ on r²SCAN's orbitals", "program": "dft", "how": "r²SCAN's value, plus the change from r²SCAN to exact exchange with random-phase correlation and a local short-range correction, evaluated once on r²SCAN's orbitals. That is for the whole cell of 128 sites at 500 eV, without the cores' correlation, at the one k-point (½, ½, 0).", "known_error": "It wasn't checked on this sort of defect, and was no nearer than r²SCAN to other guests' measured barriers. Another k-point moved its change by up to 0.24 eV in a test with a small gap, and by 0.03 or less in four others.", "barrier_eV": 0.21, "each_run_with_its_scf": ["17.4 minutes on 32 vCPUs, with 22 GiB", "17.0 minutes on 32 vCPUs, with 22 GiB"]}, {"method": "RPA+ on HSE06's orbitals", "program": "dft", "how": "HSE06's value, plus the change from HSE06 to exact exchange with random-phase correlation and a local short-range correction, evaluated once on HSE06's orbitals. That is for the whole cell of 128 sites at 500 eV, without the cores' correlation, at the one k-point (½, ½, 0).", "known_error": "It wasn't checked on this sort of defect, and was no nearer than r²SCAN to other guests' measured barriers. Other k-points moved its change by up to 0.05 eV in five hops in Si and Ge.", "barrier_eV": 0.19, "each_run_with_its_scf": ["20.0 minutes on 32 vCPUs, with 26 GiB", "19.8 minutes on 32 vCPUs, with 26 GiB"]}, {"method": "CCSD(T) embedded in RPA+", "program": "dft", "how": "The value in RPA+ on HSE06's orbitals, plus the change when coupled cluster with singles, doubles and perturbative triples replaces it for 54 electrons on and around 1 Br, 6 N and 6 B, in the same cell and at the same k-point. It keeps about 8 to 11 virtual natural orbitals for each occupied one, with an MP2 correction for more. The rest of the crystal stays in RPA+.", "known_error": "It wasn't checked on this sort of defect, and was no nearer than r²SCAN to other guests' measured barriers. A larger region or more virtual orbitals moved it by up to 0.03 eV in five simple closed-shell hops.", "barrier_eV": 0.18, "each_run_with_its_scf_and_rpa": ["50.2 minutes on 32 vCPUs, with 33 GiB", "48.6 minutes on 32 vCPUs, with 33 GiB"]}], "warnings_in_those_runs": {"correlation_precision": "With these settings, the correlated method runs partly below double precision."}, "structures": {"about": "r²SCAN's places in the smaller cell, in Å, of the atoms near the change, at the minimum and then at the saddle, where like atoms are paired by nearness. The saddle needn't lie beside the minimum, so the arrows needn't show a single hop, and an atom's periodic image may be nearer to the guest than the place that is shown. A star marks CCSD(T)'s region.", "unit_cell_ang": [[2.504, 0.0, 0.0], [-1.252, 2.169, 0.0], [0.0, 0.0, 6.661]], "supercell_ang": [[10.016, 0.0, 0.0], [-5.008, 8.674, 0.0], [0.0, 0.0, 13.322]], "atoms": ["Br* 0.00 0.00 0.00 → 0.61 -0.34 0.14", "N* 0.58 -0.34 2.08 → 0.62 -0.36 2.16", "N* -0.59 0.34 -2.08 → -0.64 0.37 -2.20", "B* -0.71 0.41 2.27 → -0.69 0.40 2.17", "B* 0.70 -0.41 -2.27 → 0.63 -0.36 -2.30", "B* 1.88 0.40 2.02 → 1.94 0.40 2.17", "B* 0.59 -1.83 2.02 → 0.62 -1.88 2.16", "N* 1.92 0.36 -2.22 → 1.89 0.37 -2.20", "N* 0.65 -1.84 -2.22 → 0.62 -1.82 -2.21", "B* -1.89 -0.40 -2.02 → -1.89 -0.36 -2.02", "B* -0.60 1.83 -2.02 → -0.63 1.81 -2.03", "N* -0.66 1.85 2.22 → -0.64 1.82 2.09", "N* -1.93 -0.35 2.22 → -1.89 -0.36 2.08", "N 1.86 1.83 1.99 → 1.88 1.82 2.08", "N -0.66 -2.52 2.00 → -0.63 -2.54 2.07", "N 3.10 -0.34 1.90 → 3.14 -0.36 2.08", "N 1.85 -2.51 1.89 → 1.88 -2.54 2.07", "N -1.86 -1.83 -2.00 → -1.88 -1.81 -1.95", "N 0.65 2.52 -2.00 → 0.62 2.53 -1.96"]}, "run_times": ["r²SCAN single point, in the DFT code, 2 runs (129 atoms): 9 to 10 s each on 16 vCPUs (AMD EPYC).", "HSE06 single point, in the DFT code, 2 runs (129 atoms): 47 to 48 s each on 16 vCPUs (AMD EPYC).", "RPA+ single point on r²SCAN's orbitals, in the DFT code, 2 runs (129 atoms): 1,019 to 1,043 s each on 32 vCPUs (AMD EPYC).", "RPA+ single point on HSE06's orbitals, in the DFT code, 2 runs (129 atoms): 1,188 to 1,203 s each on 32 vCPUs (AMD EPYC).", "CCSD(T) within RPA+ single point on HSE06's orbitals, in the DFT code, 2 runs (129 atoms): 2,920 to 3,015 s each on 32 vCPUs (AMD EPYC)."]}